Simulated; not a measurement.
{"formula": "BaSrCuO3", "space_group": "C2/m", "property": "magnetic ground state among collinear orders", "method": {"name": "r²SCAN+U (U = 3 eV on Cu)", "program": "dft", "known_error": "It can choose the wrong order, or give one to a crystal that really has none, and on three antiferromagnets of divalent Cu in our tests, r²SCAN with a U made the strongest coupling 1.3 to 1.9 times the measured one. Its competing phases and elements may have used one too. Put on one zero, their energies agreed within 0.13 meV per atom in nine of ten, but about one magnetic run in fifty ended in another state."}, "notes": ["The moments are spins alone, and a site's is that within a sphere whose radius is about 0.4 of its atom's shortest bond.", "A label such as O2 counts that element's sites, in the structure's order.", "In our tests on ten oxides and oxychlorides of divalent Cu, the gap in r²SCAN with a U missed measured ones by 0.4 eV on average, and was from 1.0 too narrow to 0.4 too wide."], "caution": "Some of these results are doubtful; see the notes after them.", "values": {"magnetic_order": "antiferromagnetic", "kind_of_order_is_decided_in_this_method": true, "net_moment_μB_per_formula_unit": 0.0, "site_moments_μB": {"Cu": [0.52, -0.52], "O2": [0.07, -0.07], "O3": [0.07, -0.07]}, "list_of_orders": [{"order": "the ground state's order (spins opposed in all of the Cu–Cu pairs at 3.39 Å, all at 3.93 Å, all at 4.02 Å and half at 6.88 Å)", "energy_meV_per_magnetic_atom": -158}, {"order": "spins opposed in all of the Cu–Cu pairs at 3.39 Å, none at 3.93 Å, all at 4.02 Å and half at 6.88 Å", "energy_meV_per_magnetic_atom": -158}, {"order": "spins opposed in none of the Cu–Cu pairs at 3.39 Å, all at 3.93 Å, all at 4.02 Å and half at 6.88 Å", "energy_meV_per_magnetic_atom": -158}, {"order": "spins opposed in none of the Cu–Cu pairs at 3.39 Å, none at 3.93 Å, all at 4.02 Å and half at 6.88 Å", "energy_meV_per_magnetic_atom": -158}, {"order": "no moments", "energy_meV_per_magnetic_atom": 0}]}, "structure": {"cell": {"a": 13.382, "b": 3.998, "c": 7.332, "beta": 105.71}, "sites": [["Ba", "4i", 0.1455, 0, 0.0753], ["Sr", "4i", 0.1472, 0, 0.5709], ["Cu", "4i", 0.4992, 0, 0.7307], ["O", "4i", 0.0002, 0, 0.2688], ["O", "4i", 0.3468, 0, 0.6606], ["O", "4i", 0.3494, 0, 0.1898]], "relaxed_in": "r²SCAN+U (U = 3 eV on Cu)", "starting_structure": "a calculated one from the Alexandria database"}, "ground_state": {"method": "r²SCAN+U", "program": "dft", "energy_above_hull_meV_per_atom": 7}, "notes_on_the_results": {"notes": ["By their coarse meshes of k-points, the list's energies can be several meV off.", "Spins are opposed in all of the Cu–Cu pairs at 3.39 Å and in all at 3.94 Å. The pairs that O bridges at over 140° are Cu–O–Cu at 4.00 Å (180°), all opposed.", "This is the lowest state found from 15 collinear starts. The list's distances and energies, per Cu, are from rougher runs with fewer k-points, on the structure relaxed from parallel spins. With the two compared states relaxed and with the full k-points, this state lies 150 meV per Cu below the state without moments. The list leaves out further states, from +38 up. In the list, the state at 0 is a metal.", "The electrons with a U may settle in several states, and this is the lowest that a search found in this cell."]}}